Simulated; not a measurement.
{"formula": "BaGa3", "space_group": "P6_3/mmc", "property": "orbital make-up of the electronic states", "method": {"name": "r²SCAN, with Löwdin's projections of the states", "program": "our DFT code", "known_error": "In our tests on 61 crystals, our DFT code and VASP agreed within 0.05 eV on a centre and 1 point on a share nine times in ten, but another choice of orbitals often changes a share by 10 to 60% of itself, and typically moves a centre by 0.1 eV, or by 0.3 for an early metal's d and 0.7 for a metal's p."}, "notes": ["Our DFT code projects the states on free atoms' orbitals, made orthogonal by Löwdin's method, and our own script averages over energy, so counts and shares are approximate.", "A shell's centre is the mean energy of the middle 80% of its filled states, over all its element's atoms, and its marks are the means around their 10% and 90% points. Its count includes its share of the bonds, so a formally empty shell has one too.", "Energies are from the Fermi level, and states are counted down to −17 eV. A shell may have gaps between its marks, so its centre is a mean and needn't be a level. Weight in a distant band can pull a mark far out, and the centre too.", "Densities of states are of both spins, and are converged to about 5%, except beside narrow peaks and in dips. Those at the Fermi level are averaged over about 0.1 eV, so beside a steep edge they take in its tail.", "The rest of the states lies in shells that aren't named, such as most elements' outer s, or in no orbital, as between the atoms. Most metals' empty p shells aren't projected on, so their neighbours' counts and shares take in part of that weight.", "The empty d shell of Ba is projected on for the shares, and not for the counts.", "The d shell of Ba is wide enough to take in part of the neighbours' states, so its weight at the Fermi level can be too high.", "These states are calculated without spin–orbit coupling, which would split Ba 5p."], "values": {"filled_shells": {"Ba 5p": {"electrons_per_atom": 5.9, "centre_eV": -13.54, "lower_mark_eV": -13.7, "upper_mark_eV": -13.0}, "Ga 4s": {"electrons_per_atom": 1.3, "centre_eV": -5.36, "lower_mark_eV": -9.6, "upper_mark_eV": -1.6}, "Ga 4p": {"electrons_per_atom": 2.2, "centre_eV": -2.88, "lower_mark_eV": -8.9, "upper_mark_eV": -0.4}}, "states_at_the_fermi_level_per_eV_per_atom": 0.62, "mean_states_per_eV_per_atom_in_ranges_from_the_fermi_level": {"−1.5 to 0 eV": 0.52, "−0.3 to 0 eV": 0.58, "0 to 0.3 eV": 0.49, "0 to 1.5 eV": 0.37}, "shares_at_the_fermi_level_percent": {"Ga 4p": 58, "Ba 5d": 35, "Ga 4s": 4, "the rest": 4}, "states_at_the_fermi_level_per_eV_per_atom_of_its_element": {"Ba 5d": 0.87, "Ga 4s": 0.033, "Ga 4p": 0.48}}, "structure": {"cell": {"a": 7.332, "c": 4.481}, "sites": [["Ba", "2c", "1/3", "2/3", 0.25], ["Ga", "6h", 0.8737, 0.7474, 0.25]], "relaxed_in": "r²SCAN", "starting_structure": "a calculated one from the Alexandria database"}, "ground_state": {"method": "r²SCAN", "program": "our DFT code", "energy_above_hull_meV_per_atom": 101, "magnetic_order": "none"}, "notes_on_the_results": {"notes": ["Within 1.5 eV of the Fermi level the density of states, per eV and atom and averaged over about 0.1 eV, is highest (0.68) at −1.40 eV. It stays above half of that from −2.08 to −1.12 eV, which reaches beyond those 1.5 eV. Within 1.5 eV of the Fermi level it is lowest (0.27) at −1.00 eV."]}, "run_times": {"this_property": ["Our DFT code, r²SCAN single point with density of states, 2 runs (8 atoms, 288 k-points, 1,815-point k-mesh for the density of states): 8 to 13 s each on 16 vCPUs (AMD EPYC).", "Of these, the runs added for the analysis of the shells (methods run: r²SCAN) used 3.5 vCPU-minutes.", "Of these, the runs added for the analysis of the Fermi level (methods run: r²SCAN) used 2.1 vCPU-minutes.", "A calculation may also rest on runs that weren't added for it."]}}